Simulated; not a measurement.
{"formula": "Zr2TiZn2", "space_group": "Cmmm", "property": "a calculation that gave no result", "of": {"calculation": "magnetocrystalline anisotropy", "settings": {"functional": "r2SCAN", "self-consistent": false}}, "method": {"name": "magnetocrystalline anisotropy, for the crystal as relaxed in r²SCAN", "program": "dft"}, "notes": ["The remaining notes are on the crystal's structure and ground state.", "r²SCAN can give a metal moments that are too large, or that the real one lacks, and can choose the wrong order."], "structure": {"cell": {"a": 4.123, "b": 13.994, "c": 3.261}, "sites": [["Zr", "4i", 0, 0.1174, 0], ["Ti", "2c", 0.5, 0, 0.5], ["Zn", "4j", 0, 0.2998, 0.5]], "relaxed_in": "r²SCAN", "starting_structure": "a calculated one from the Alexandria database"}, "ground_state": {"method": "r²SCAN", "program": "dft", "energy_above_hull_meV_per_atom": 80, "magnetic_order": "antiferromagnetic"}, "notes_on_the_results": {"notes": ["The anisotropy is not settled, since the spins' response to spin–orbit coupling could not be solved."]}, "run_times": {"this_calculation": ["r²SCAN single point with force-theorem magnetic anisotropy, stopped by an error (10 atoms, 196 k-points, spin-polarised): 49 s on 16 vCPUs (Intel Xeon)."]}}